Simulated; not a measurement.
{"formula": "Cs2KCu2Br6", "space_group": "C2/m", "property": "band gap", "method": {"name": "HSE06, without phonons or spin–orbit coupling", "program": "dft", "known_error": "In our tests HSE06 and r²SCAN disagreed on which magnets are half-metals, as on Co₂MnSi and Co₂FeSi, and we have no test of one spin's gap against measurement."}, "notes": ["HSE06 exaggerates a metal's splitting of the spins, and can make a half-metal of one that really has no such gap, or no moments.", "The calculation keeps the crystal's symmetry, so it could miss a gap that needs orbitals or charges to order, or atoms to pair.", "The remaining notes are on the crystal's structure and ground state.", "r²SCAN binds monovalent Cu in halides too weakly against divalent Cu and the metal, by 0.3 to 0.5 eV for each Cu atom in our tests against measurement. So it makes the real CuCl, CuBr and CuI unstable, and halides with less Cu too stable.", "Without a U, r²SCAN+rVV10 can turn an insulating oxide or halide with moments into a metal.", "r²SCAN+rVV10 can give a metal moments that are too large, or that the real one lacks, and can choose the wrong order."], "caution": "The crystal's structure or ground state is in some doubt; see the notes after the results.", "values": {"band_gap_eV": 0.0, "gap_of_one_spin_eV": 4.55, "sizes_of_the_largest_moments_within_atomic_spheres_μB": {"Cu": 0.3}}, "structure": {"cell": {"a": 13.695, "b": 7.536, "c": 8.594, "beta": 117.77}, "sites": [["Cs", "4i", 0.2204, 0, 0.722], ["K", "2a", 0, 0, 0], ["Cu", "4i", 0.4527, 0, 0.31], ["Br", "4i", 0.2612, 0, 0.1776], ["Br", "8j", 0.0577, 0.2511, 0.3285]], "relaxed_in": "r²SCAN+rVV10", "starting_structure": "a calculated one from the Alexandria database"}, "ground_state": {"method": "r²SCAN+rVV10", "program": "dft", "energy_above_hull_meV_per_atom": 51, "band_gap_eV": 0.0, "magnetic_order": "ferromagnetic", "kind_of_order_is_decided_in_this_method": false}, "notes_on_the_results": {"notes": ["It is a half-metal in HSE06: the majority spin has a gap of 4.55 eV, with the Fermi level about 1.1 eV above the gap's lower edge.", "In r²SCAN+rVV10 it is a half-metal too.", "The remaining notes are on the crystal's structure and ground state.", "The crystal's relaxation moved far from the starting structure.", "The magnetic order is undecided, since the lowest states are too close to rank with confidence.", "The ground state's Fermi level lies about 0.3 eV below a gap of about 2.9 eV, with 1 hole between them for every 11 atoms."]}, "run_times": {"this_property": ["HSE06 single point with band energies (11 atoms, 48 k-points, bands at 6 k-points, spin-polarised): 55 s on 32 vCPUs (Intel Xeon).", "PBEsol+U single point (11 atoms, 8 k-points, spin-polarised): 7 s on 4 vCPUs (Intel Xeon).", "HSE06 single point (11 atoms, 48 k-points, spin-polarised): 41 s on 32 vCPUs (Intel Xeon).", "Together these used 52 vCPU-minutes."]}}